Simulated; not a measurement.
{"formula": "BaYbCdSbP", "space_group": "Cmc2_1", "property": "plasma frequency and Fermi velocity", "method": {"name": "r²SCAN+rVV10", "program": "The DFT code and BoltzTraP2 26.3.1", "known_error": "In our tests on 28 metals, its plasma frequencies missed the measured ones by 13% in the median and were mostly too high, most of all in the magnets Fe and FeSn, at 1.7 and 2.6 times the measured."}, "notes": ["BoltzTraP2 interpolated the bands from 342 irreducible k-points. The sums over the Fermi surface are at 300 K, without spin–orbit coupling. The plasma frequency is Drude's, unscreened. All electrons are taken to have one mean free path λ, which isn't calculated. Correlations that make electrons heavier are left out.", "r²SCAN+rVV10 puts ytterbium's filled 4f states too high, so the real crystal may be a semiconductor, with no Fermi surface.", "The remaining notes are on the crystal's structure and ground state.", "r²SCAN binds trivalent Yb too weakly, by about 0.6 eV for each Yb atom beyond its usual error, and divalent YbCl₂ by 0.4, in our tests against measurement."], "caution": "Some of these results are doubtful; see the notes after them.", "structure": {"cell": {"a": 4.421, "b": 18.488, "c": 7.07}, "sites": [["Ba", "4a", 0, 0.1864, 0], ["Yb", "4a", 0, 0.0204, 0.2928], ["Cd", "4a", 0, 0.4099, 0.1348], ["Sb", "4a", 0, 0.1676, 0.5035], ["P", "4a", 0, 0.4509, 0.5061]], "relaxed_in": "r²SCAN+rVV10", "starting_structure": "a calculated one from the Open Quantum Materials Database"}, "values": {"plasma_frequency_eV": 0.6, "rms_fermi_velocity_1e5_m_per_s": 1.8, "resistivity_times_mean_free_path_1e-16_ohm_m2": 365, "lowest_plasma_frequency_eV": 0.33, "highest_plasma_frequency_eV": 0.9, "resistivity_times_mean_free_path_along_best_axis_1e-16_ohm_m2": 189, "resistivity_times_mean_free_path_along_worst_axis_1e-16_ohm_m2": 832}, "ground_state": {"method": "r²SCAN+rVV10", "program": "dft", "energy_above_hull_meV_per_atom": 44, "magnetic_order": "none"}, "notes_on_the_results": {"notes": ["The plasma frequency is 0.90 eV along a, 0.41 along c and 0.33 along b, with a root mean square of 0.60. On their own k-mesh, these sums have 0.12 states per eV and atom at the Fermi level.", "The resistivity times λ is 189 × 10⁻¹⁶ Ω m² along a, 583 along c and 832 along b, with a harmonic mean of 365.", "In this method it has few carriers, whose number rests on a slight overlap of the bands, so these figures are only rough.", "The remaining notes are on the crystal's structure and ground state.", "r²SCAN puts ytterbium's filled 4f states too high, which often closes a gap. In that functional the crystal's electrons nearly fill whole bands, so the real one may well be a semiconductor.", "Spin–orbit coupling takes the ground state's density of states at the Fermi level from 0.18 to 2.98 per eV per atom. So large a change may come from a sharp peak, and is then unreliable."]}, "run_times": {"this_property": ["r²SCAN+rVV10 single point with band energies, 5 runs (10 atoms, 162 k-points): from 14 s (bands at 144 k-points) to 60 s (bands at 320 k-points) on 16 vCPUs, summing to 2.9 min.", "BoltzTraP2, band interpolation and Boltzmann transport, 3 runs (10 atoms, 16 bands): from 5 s (62 irreducible k-points) to 5 s (342 irreducible k-points) on 4 vCPUs, summing to 15 s.", "Together these used 47 vCPU-minutes."]}}